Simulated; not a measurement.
{"formula": "BaP4Te2", "space_group": "Pnma", "property": "Bader charges", "method": {"name": "r²SCAN+rVV10, with Bader's analysis of the density", "program": "our DFT code", "known_error": "In our tests on over 100 crystals, our DFT code's and VASP's mean charges of an element differed by 0.01 e in the median, and by about 0.3 e at most, in perchlorates, where our DFT code's match a calculation with all the electrons."}, "notes": ["Sites are numbered by element in the order of the structure's list, and are given only where an element's atoms differ by 0.05 e or more.", "A Bader charge is not an oxidation state: in a salt it's usually smaller, and in an alloy it also counts how the atoms share the space.", "Our own script averages the atoms' charges, and gives any maximum of the density on a bond between two like atoms of a non-metal or metalloid to those atoms.", "The values leave out spin–orbit coupling.", "The remaining notes are on the crystal's structure and ground state.", "The gap in r²SCAN+rVV10 is typically 20 to 30% too narrow, by our tests."], "values": {"mean_charges_e": {"Ba": 1.43, "P": -0.14, "Te": -0.44}, "charges_of_unlike_sites_e": {"P1": -0.21, "P2": -0.14, "P3": -0.1, "Te1": -0.51, "Te2": -0.37}, "mean_basin_volumes_Å3": {"Ba": 27.9, "P": 20.9, "Te": 39.6}}, "structure": {"cell": {"a": 16.564, "b": 6.498, "c": 7.095}, "sites": [["Ba", "4c", 0.1621, 0.25, 0.1003], ["P", "4c", 0.0967, 0.25, 0.6659], ["P", "4c", 0.3785, 0.25, 0.1206], ["P", "8d", 0.0651, 0.0063, 0.4619], ["Te", "4c", 0.2473, 0.25, 0.5952], ["Te", "4c", 0.4373, 0.25, 0.4404]], "relaxed_in": "r²SCAN+rVV10", "starting_structure": "a measured one from the Crystallography Open Database"}, "ground_state": {"method": "r²SCAN+rVV10", "program": "our DFT code", "energy_above_hull_meV_per_atom": 0, "magnetic_order": "none"}, "run_times": {"this_property": ["Our DFT code, r²SCAN+rVV10 single point with Bader charges (28 atoms, 60 k-points): 24 s on 16 vCPUs (AMD EPYC)."]}}